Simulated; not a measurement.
{"material": "amorphous Sr₂Y₂O₅ on 4H-SiC", "family": "amorphous insulators on GaN and silicon carbide", "design": {"channel": "4H-SiC", "host": "Y", "guest": "Sr", "share": 0.5, "nitrogen": 0}, "what": "one cell of amorphous Sr₂Y₂O₅", "formula": "Sr22Y22O55", "method": "Quenched from the melt with the learned potential PET-MAD, which also gave the vibrations, and relaxed with its cell in r²SCAN (our DFT code). The gap with vibrations is from one snapshot, so its difference from the gap at rest is noisy. A gap is at Γ. It passes over one filled level for every 20 anions, and up to as many empty ones that are spread over fewer than ten atoms. The optical permittivity is from r²SCAN in VASP.", "check_against_measurements": {"summary": "Barriers for holes were compared with 18 photoemission values from three groups, mostly of simple oxides on GaN. A change of insulator within one group's values was 0.63 eV off, against 1.03 eV for predicting no change, but among the metal oxides alone it was hardly better than predicting no change. Barriers for electrons failed the same check (1.6 eV off, no better than no change), and oxynitrides, the interface's own dipole and the other properties are unchecked.", "properties": {"barrier for holes": {"bar": "missed, with an error in a change of 0.63 eV, where 0.5 was allowed and predicting no change gives 1.03", "least_change_taken_as_resolved": "0.65 eV"}}, "failed": {"barrier for electrons": "an error in a change of 1.63 eV, against a bar of 0.50 and 1.60 for predicting no change"}}, "known_limit": "Against 12 measured cases on GaN and SiC, ten of this method's conduction edges were within about 0.8 eV, as often high as low. MgO's was about 3 eV too low, and that of an oxide of Al and Ti 1.5 eV too high. So a change in the barrier for electrons between insulators was no better than predicting none.", "caveats": ["By our own rule, a cell is partly crystallised if its cations' strongest Bragg peak is over half a perfect crystal's. Glassy ones have 0.15 to 0.4 of it, and some lie between.", "The hybrid's gaps of these glasses can miss those of real films by about 2 eV either way. Silica's is 9.9 eV against a measured 8.9 (Afanas'ev and Stesmans, 2000), and MgO's barriers on GaN are 2.3 eV for holes and 0.1 for electrons, against a measured 1.2 and 2.8 (Supardan and colleagues, 2019)."], "quench_ps": 13.8, "partly_crystallised": false, "density_g_cm3": 4.626, "optical_permittivity_zz": 3.517, "gap_ev": {"r2scan": 3.54, "hse06": 4.505, "dielectric_dependent_pbe0": 5.535, "dielectric_dependent_pbe0_with_vibrations": 5.268}, "cations": {"Sr": {"anions_around": 5.636, "median_bond_angstrom": 2.52}, "Y": {"anions_around": 5.591, "median_bond_angstrom": 2.264}}, "largest_force_left_ev_angstrom": 0.39, "structure_from_learned_potential": {"lattice_angstrom": [[12.12, 0.0, 0.0], [0.0, 12.12, 0.0], [0.0, 0.0, 12.12]], "sites_fractional": [["O", 0.7811, 0.2448, 0.8374], ["Y", 0.5454, 0.5387, 0.7879], ["O", 0.361, 0.4484, 0.0648], ["O", 0.1877, 0.3969, 0.5442], ["Sr", 0.6381, 0.199, 0.9673], ["Y", 0.0605, 0.7413, 0.6884], ["O", 0.0611, 0.1925, 0.8223], ["Sr", 0.599, 0.948, 0.1345], ["O", 0.1148, 0.8998, 0.7421], ["O", 0.7791, 0.5949, 0.9725], ["Sr", 0.733, 0.4754, 0.3912], ["O", 0.9745, 0.2504, 0.0712], ["Y", 0.0519, 0.4076, 0.4246], ["O", 0.4552, 0.1266, 0.9958], ["O", 0.9079, 0.9736, 0.4959], ["Sr", 0.7692, 0.6814, 0.1553], ["Sr", 0.9006, 0.1043, 0.9334], ["Sr", 0.8932, 0.3732, 0.6873], ["O", 0.4015, 0.2194, 0.5148], ["Sr", 0.2406, 0.162, 0.4073], ["O", 0.8204, 0.0034, 0.7741], ["O", 0.2299, 0.7018, 0.0651], ["Y", 0.377, 0.1593, 0.1561], ["Sr", 0.1283, 0.8244, 0.938], ["O", 0.6265, 0.1165, 0.5283], ["O", 0.4386, 0.519, 0.6484], ["O", 0.62, 0.5759, 0.2329], ["O", 0.2191, 0.2297, 0.0512], ["O", 0.5745, 0.3731, 0.3819], ["Y", 0.4719, 0.1085, 0.6347], ["Y", 0.452, 0.0027, 0.8631], ["O", 0.0581, 0.9964, 0.0402], ["Sr", 0.4521, 0.7291, 0.6159], ["O", 0.5515, 0.8744, 0.9429], ["O", 0.2481, 0.0652, 0.2285], ["O", 0.7889, 0.9553, 0.0495], ["Y", 0.0885, 0.1442, 0.1695], ["O", 0.539, 0.1144, 0.2306], ["O", 0.1191, 0.7719, 0.282], ["Y", 0.4134, 0.7654, 0.9862], ["Sr", 0.8635, 0.1519, 0.41], ["Sr", 0.3832, 0.3056, 0.9116], ["Sr", 0.9882, 0.0467, 0.6642], ["O", 0.8953, 0.8109, 0.3014], ["O", 0.4182, 0.9371, 0.6636], ["O", 0.6443, 0.8263, 0.2771], ["Y", 0.2521, 0.5499, 0.9635], ["O", 0.5661, 0.3923, 0.9164], ["Sr", 0.264, 0.8735, 0.2028], ["Y", 0.9497, 0.613, 0.9169], ["O", 0.5783, 0.1098, 0.7814], ["O", 0.1048, 0.2737, 0.3064], ["O", 0.9386, 0.4373, 0.8748], ["Y", 0.0756, 0.3349, 0.9395], ["O", 0.3952, 0.6233, 0.8732], ["O", 0.9242, 0.5027, 0.5187], ["O", 0.9036, 0.7206, 0.7778], ["Y", 0.2454, 0.9262, 0.6131], ["Sr", 0.4016, 0.4315, 0.4722], ["O", 0.2212, 0.4011, 0.8433], ["O", 0.8714, 0.3357, 0.3345], ["O", 0.612, 0.701, 0.7323], ["Sr", 0.2048, 0.2471, 0.679], ["O", 0.2405, 0.7252, 0.615], ["O", 0.394, 0.6608, 0.4184], ["Y", 0.214, 0.7027, 0.4319], ["O", 0.3427, 0.1403, 0.7754], ["Sr", 0.2307, 0.3971, 0.2008], ["Y", 0.8905, 0.3803, 0.1676], ["O", 0.1661, 0.0822, 0.5732], ["Y", 0.7375, 0.1361, 0.6947], ["O", 0.0357, 0.7464, 0.507], ["O", 0.1218, 0.6416, 0.8324], ["Y", 0.7519, 0.4223, 0.9123], ["Y", 0.519, 0.7056, 0.2902], ["O", 0.7349, 0.3499, 0.087], ["Sr", 0.7485, 0.8692, 0.4316], ["O", 0.131, 0.5467, 0.3384], ["Y", 0.0758, 0.6378, 0.1721], ["O", 0.4418, 0.7977, 0.1597], ["O", 0.7171, 0.4718, 0.738], ["O", 0.7596, 0.6742, 0.4589], ["O", 0.3125, 0.9074, 0.9413], ["O", 0.2262, 0.8885, 0.4362], ["Sr", 0.7765, 0.6333, 0.6513], ["Sr", 0.1992, 0.0782, 0.9116], ["Y", 0.9264, 0.6521, 0.4007], ["Sr", 0.2467, 0.5347, 0.6956], ["O", 0.0933, 0.4898, 0.0593], ["Sr", 0.5465, 0.4196, 0.1491], ["Y", 0.9308, 0.9063, 0.1421], ["O", 0.9733, 0.7408, 0.0571], ["O", 0.8765, 0.2056, 0.596], ["O", 0.9084, 0.5593, 0.237], ["Y", 0.0357, 0.9058, 0.3949], ["Sr", 0.735, 0.8389, 0.8575], ["O", 0.3766, 0.2852, 0.2835], ["Y", 0.5346, 0.2071, 0.3856], ["O", 0.9847, 0.0325, 0.2697]]}, "structure_after_r2scan": {"lattice_angstrom": [[12.197, -0.079, -0.083], [-0.079, 11.808, -0.435], [-0.083, -0.435, 11.888]], "sites_fractional": [["O", 0.7426, 0.2136, 0.8926], ["Y", 0.559, 0.5598, 0.8123], ["O", 0.3637, 0.4517, 0.054], ["O", 0.2107, 0.3718, 0.5217], ["Sr", 0.6313, 0.0934, 0.0072], ["Y", 0.0567, 0.7159, 0.6704], ["O", 0.0466, 0.1931, 0.8088], ["Sr", 0.6469, 0.947, 0.2526], ["O", 0.1081, 0.8953, 0.7457], ["O", 0.7574, 0.6061, 0.9201], ["Sr", 0.7375, 0.495, 0.3605], ["O", 0.9707, 0.2516, 0.0681], ["Y", 0.0621, 0.4357, 0.4319], ["O", 0.4442, 0.1497, 0.9568], ["O", 0.8961, 0.9335, 0.477], ["Sr", 0.7659, 0.6432, 0.1256], ["Sr", 0.8965, 0.0986, 0.9366], ["Sr", 0.9296, 0.3563, 0.6925], ["O", 0.4195, 0.1619, 0.475], ["Sr", 0.2432, 0.1899, 0.3998], ["O", 0.7882, 0.9973, 0.7519], ["O", 0.2326, 0.7111, 0.0851], ["Y", 0.3704, 0.1558, 0.1272], ["Sr", 0.1341, 0.8227, 0.94], ["O", 0.6452, 0.0739, 0.4236], ["O", 0.4425, 0.5066, 0.6759], ["O", 0.61, 0.5994, 0.2384], ["O", 0.2111, 0.2292, 0.0477], ["O", 0.5883, 0.3791, 0.3909], ["Y", 0.5001, 0.0171, 0.5349], ["Y", 0.4414, 0.0081, 0.8165], ["O", 0.0453, 0.9966, 0.0343], ["Sr", 0.4582, 0.718, 0.6121], ["O", 0.5549, 0.9053, 0.9229], ["O", 0.2443, 0.0726, 0.2223], ["O", 0.7851, 0.9736, 0.0589], ["Y", 0.0853, 0.1489, 0.1653], ["O", 0.5437, 0.1159, 0.1866], ["O", 0.063, 0.816, 0.2633], ["Y", 0.4358, 0.805, 0.0032], ["Sr", 0.845, 0.147, 0.4138], ["Sr", 0.4058, 0.3247, 0.885], ["Sr", 0.9653, 0.0255, 0.6657], ["O", 0.8029, 0.8181, 0.2502], ["O", 0.4107, 0.9069, 0.6536], ["O", 0.5566, 0.8402, 0.4594], ["Y", 0.2631, 0.5628, 0.9658], ["O", 0.574, 0.4268, 0.9318], ["Sr", 0.2692, 0.8788, 0.2206], ["Y", 0.944, 0.6133, 0.8984], ["O", 0.5565, 0.0884, 0.6988], ["O", 0.0995, 0.3037, 0.2861], ["O", 0.9364, 0.4288, 0.8861], ["Y", 0.0835, 0.3356, 0.9457], ["O", 0.4174, 0.6454, 0.9009], ["O", 0.017, 0.5246, 0.5997], ["O", 0.9023, 0.7218, 0.7623], ["Y", 0.2369, 0.9319, 0.625], ["Sr", 0.4202, 0.4321, 0.4806], ["O", 0.2221, 0.3948, 0.8367], ["O", 0.8932, 0.362, 0.369], ["O", 0.632, 0.7018, 0.7164], ["Sr", 0.1929, 0.2316, 0.674], ["O", 0.2404, 0.7127, 0.616], ["O", 0.3885, 0.6274, 0.4161], ["Y", 0.2179, 0.7034, 0.4376], ["O", 0.2921, 0.0844, 0.7411], ["Sr", 0.2448, 0.4138, 0.2037], ["Y", 0.9274, 0.3914, 0.1906], ["O", 0.1319, 0.0704, 0.5418], ["Y", 0.7176, 0.1656, 0.7176], ["O", 0.0523, 0.7721, 0.496], ["O", 0.1223, 0.637, 0.837], ["Y", 0.7522, 0.4006, 0.9223], ["Y", 0.5077, 0.7169, 0.3232], ["O", 0.7653, 0.4227, 0.1218], ["Sr", 0.7295, 0.8625, 0.5666], ["O", 0.144, 0.5613, 0.3295], ["Y", 0.0741, 0.6472, 0.1727], ["O", 0.4703, 0.83, 0.19], ["O", 0.7377, 0.4058, 0.7329], ["O", 0.7797, 0.6722, 0.4797], ["O", 0.3169, 0.9223, 0.951], ["O", 0.2506, 0.8843, 0.4266], ["Sr", 0.784, 0.587, 0.6551], ["Sr", 0.1858, 0.071, 0.903], ["Y", 0.9025, 0.7415, 0.3805], ["Sr", 0.2375, 0.5213, 0.6866], ["O", 0.103, 0.4884, 0.0689], ["Sr", 0.5446, 0.4296, 0.1391], ["Y", 0.9273, 0.905, 0.1466], ["O", 0.9647, 0.7322, 0.0469], ["O", 0.8581, 0.1862, 0.6085], ["O", 0.9186, 0.5841, 0.2529], ["Y", 0.063, 0.9481, 0.408], ["Sr", 0.7359, 0.8262, 0.8621], ["O", 0.3871, 0.2881, 0.2655], ["Y", 0.5388, 0.2099, 0.3526], ["O", 0.982, 0.0491, 0.2786]]}, "run_times": ["r²SCAN and HSE06 on the channel's crystal in our DFT code (8 atoms): 8 s on 16 vCPUs (Intel Xeon).", "melt, quench and vibrations of the glass with PET-MAD, 6 runs (99 atoms): 1,031 to 2,502 s each on 4 vCPUs (AMD EPYC).", "r²SCAN relaxation of the glass in our DFT code, 6 runs (99 atoms): 324 to 626 s each on 16 vCPUs (AMD EPYC, Intel Xeon).", "levels of the glass in our DFT code, once with HSE06 and twice with dielectric-dependent PBE0, 6 runs (99 atoms): 222 to 485 s each on 16 vCPUs (AMD EPYC, Intel Xeon).", "melt and quench of the insulator on the channel with PET-MAD, 10 runs (270 atoms): 1,021 to 1,315 s each on 16 vCPUs (AMD EPYC).", "r²SCAN relaxation of the stack in our DFT code, 10 runs (366 atoms): 287 to 1,108 s each on 16 vCPUs (Intel Xeon)."]}